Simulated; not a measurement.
{"formula": "ZnScInF6", "space_group": "P312", "property": "spin–orbit splittings at the band edges", "method": {"name": "r²SCAN with spin–orbit coupling", "program": "dft", "known_error": "In our tests on 11 semiconductors with no atom heavier than tellurium, r²SCAN's split-off energies were typically 5% under the measured ones (in Carrier and Wei, arXiv:cond-mat/0403409), while its gaps are usually too narrow, and its spin splittings have had only one test against measurement (Sakano et al., arXiv:1205.3005)."}, "notes": ["The bands, and so the gap, were made self-consistent with spin–orbit coupling, with no atom moved.", "Coordinates of k are in the reciprocal axes of the conventional cell.", "The remaining notes are on the crystal's structure and ground state.", "The gap of a halide in r²SCAN is typically 25 to 35% too narrow, by our tests."], "values": {"r²SCAN_gap_without_the_coupling_eV": 4.1, "r²SCAN_gap_with_the_coupling_eV": 4.09, "valence_top_at": "near k = (0.33, 0.33, 0.21)", "conduction_bottom_at": "A", "valence_spin_splitting_meV": 0, "conduction_spin_splitting_meV": 0, "conduction_spin_splitting_coefficient_α_eV_Å": "under 0.05"}, "structure": {"cell": {"a": 5.464, "c": 5.86}, "sites": [["Zn", "1a", 0, 0, 0], ["Sc", "1c", "1/3", "2/3", 0], ["In", "1f", "2/3", "1/3", 0.5], ["F", "6l", 0.0497, 0.3352, 0.811]], "relaxed_in": "r²SCAN", "starting_structure": "a calculated one from the Alexandria database"}, "ground_state": {"method": "r²SCAN", "program": "dft", "energy_above_hull_meV_per_atom": 67, "magnetic_order": "none"}, "notes_on_the_results": {"notes": ["Without the coupling, neither edge is a threefold level that lies clear of the other bands, so no split-off energy is given.", "Spins at the valence edge: the band's two branches lie within 1 meV of each other. The edge is a valley away from the k-points at which time reversal makes them meet, so it has no linear coefficient.", "Spins at the conduction edge: the band's two branches lie within 1 meV of each other. Near A they have no splitting that is linear in k, or one with a coefficient under 0.05 eV Å. The fit gives about 0.037, which is too small to be resolved here."]}, "run_times": {"this_property": ["r²SCAN+SOC single point with band energies (9 atoms, 81 k-points, with a search for the band edges over many further k-points): 16 s on 16 vCPUs (AMD EPYC)."]}}